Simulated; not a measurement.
{"formula": "Mn2TiO4", "space_group": "P4_322", "property": "magnetic ground state among collinear orders", "method": {"name": "r²SCAN+U (U = 1.7 eV on Mn and 1.4 eV on Ti)", "program": "dft", "known_error": "On oxides and halides with a U in our tests, it told rightly whether a magnet has a net moment or is an antiferromagnet in 158 of 184, missed measured ordered moments by 0.3 μB on average, and gave an order to 10 of 11 that really have none. Its competing phases and elements may have used one too. Put on one zero, their energies agreed within 0.13 meV per atom in nine of ten, but about one magnetic run in fifty ended in another state."}, "notes": ["The moments are spins alone, and a site's is that within a sphere whose radius is about 0.4 of its atom's shortest bond.", "A label such as Mn1 counts that element's sites, in the structure's order.", "In our tests on oxides of divalent Mn or Ni, the gap in r²SCAN with a U was mostly too narrow, by up to 1.8 eV."], "caution": "Some of these results are doubtful; see the notes after them.", "structure": {"cell": {"a": 6.168, "c": 8.59}, "sites": [["Mn", "4a", 0, 0.2528, 0], ["Mn", "4c", 0.2512, 0.2512, 0.625], ["Ti", "4b", 0.5, 0.245, 0], ["O", "8d", 0.0354, 0.2716, 0.2538], ["O", "8d", 0.2702, 0.4845, 0.0209]], "relaxed_in": "r²SCAN+U (U = 1.7 eV on Mn and 1.4 eV on Ti)", "starting_structure": "a calculated one from the Materials Project"}, "values": {"magnetic_order": "ferrimagnetic", "kind_of_order_is_decided_in_this_method": true, "net_moment_μB_per_formula_unit": 0.0, "site_moments_μB": {"Mn1": 4.19, "Mn2": -4.05, "Ti": -0.04, "O1": 0.03}, "list_of_orders": [{"order": "the ground state's order (spins opposed in none of the Mn1–Mn1 pairs at 3.08 Å, all of the Mn1–Mn2 pairs at 3.58 Å and all at 3.60 Å)", "energy_meV_per_magnetic_atom": -41}, {"order": "spins opposed in all of the Mn1–Mn1 pairs at 3.08 Å, half of the Mn1–Mn2 pairs at 3.58 Å and all at 3.60 Å", "energy_meV_per_magnetic_atom": -39}, {"order": "spins opposed in half of the Mn1–Mn1 pairs at 3.08 Å, 3/4 of the Mn1–Mn2 pairs at 3.58 Å and 3/4 at 3.60 Å", "energy_meV_per_magnetic_atom": -35}, {"order": "parallel spins", "energy_meV_per_magnetic_atom": 0}]}, "measured": ["Measured on Mn2TiO4 (spinel, Fd-3m): saturation moment per atom 0.0643 μB.", "Measured on Mn2TiO4 (spinel, Fd-3m): saturation moment per atom 0.071 μB (4.2 K, saturation).", "Measured on Mn2TiO4 (β, Fd-3m): saturation moment per atom 0.071 μB."], "ground_state": {"method": "r²SCAN+U", "program": "dft", "energy_above_hull_meV_per_atom": 0}, "notes_on_the_results": {"notes": ["By their coarse meshes of k-points, the list's energies can be several meV off.", "Spins are parallel out to 3.08 Å, and opposed in all of the Mn1–Mn2 pairs at 3.57 Å and in all at 3.59 Å.", "This is the lowest state found from 32 collinear starts. The list's distances and energies, per Mn, are from rougher runs with fewer k-points, on the structure relaxed from parallel spins. With the two compared states relaxed and with the full k-points, this state lies 42 meV per Mn below parallel spins. The list leaves out further states, from −35 up."]}}